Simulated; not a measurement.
{"formula": "Cu2HgI4", "space_group": "P-42m", "property": "effective masses", "method": {"name": "r²SCAN+rVV10 without spin–orbit coupling or phonons, as the bare bands' conductivity masses, averaged over each edge's carriers at 300 K", "program": "The DFT code and BoltzTraP2 26.3.1"}, "notes": ["A carrier's mass is the harmonic mean over directions.", "The distance to the next band is the least at one k-point, among the states within 0.1 eV of the edge.", "Spin–orbit coupling on its heavy atoms can change the masses markedly.", "The remaining notes are on the crystal's structure and ground state.", "r²SCAN binds monovalent Cu in halides too weakly against divalent Cu and the metal, by 0.3 to 0.5 eV for each Cu atom in our tests against measurement. So it makes the real CuCl, CuBr and CuI unstable, and halides with less Cu too stable.", "r²SCAN+rVV10 puts Cu's and Ag's filled d levels too high, so such a compound's gap is typically 1 to 2 eV too narrow, and can close.", "With spin–orbit coupling a gap in r²SCAN+rVV10 is usually too narrow, so it needn't be nearer the real one than the gap without."], "caution": "Some of these results are doubtful; see the notes after them.", "values": {"electron_mass_mₑ": 0.26, "electron_density_of_states_mass_mₑ": 0.26, "effective_density_of_conduction_states_at_300_K_per_cm3": 3.4e+18, "conduction_bottom_at": "A", "distance_to_the_next_conduction_band_eV": 2.2, "hole_mass_mₑ": 1.1, "hole_masses_by_direction_mₑ": {"in the ab plane": 1.1, "along c": 1.4}, "hole_density_of_states_mass_mₑ": 1.9, "effective_density_of_valence_states_at_300_K_per_cm3": 6.5e+19, "valence_top_at": "Γ", "distance_to_the_next_valence_band_eV": 0.0}, "structure": {"cell": {"a": 6.037, "c": 6.227}, "sites": [["Cu", "2e", 0.5, 0, 0], ["Hg", "1b", 0.5, 0.5, 0.5], ["I", "4n", 0.2308, 0.2308, 0.2371]], "relaxed_in": "r²SCAN+rVV10", "starting_structure": "a calculated one from the Materials Project"}, "ground_state": {"method": "r²SCAN+rVV10", "program": "dft", "energy_above_hull_meV_per_atom": 10, "magnetic_order": "none"}, "notes_on_the_results": {"notes": ["The gap of these bands, 0.59 eV, is well under HSE06's with spin–orbit coupling, 1.23, so a light band's mass is probably too light."], "on_the_method": {"known_error": "These bands' gap is far from HSE06's, which our tests don't cover, and a light band's mass can then be off by a factor of two or more."}}, "run_times": {"this_property": ["r²SCAN+rVV10 single point with band energies (7 atoms, 5×5×5 k-mesh, bands at 36 k-points): 14 s on 4 vCPUs (AMD EPYC).", "r²SCAN+rVV10 single point with band energies, 5 runs (7 atoms, 5×5×5 k-mesh): from 11 s (bands at 177 k-points) to 17 s (bands at 320 k-points) on 16 vCPUs (AMD EPYC), summing to 69 s.", "BoltzTraP2, band interpolation and Boltzmann transport (7 atoms, 4 bands, 616 irreducible k-points): 17 s on 4 vCPUs (AMD EPYC).", "Together these used 20 vCPU-minutes."]}}